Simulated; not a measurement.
{"formula": "K2Sc2SnO6", "space_group": "C2/m", "property": "electric field gradients and quadrupole couplings", "method": {"name": "r²SCAN", "program": "dft", "known_error": "In our tests on 74 crystals, 83 quadrupole couplings of various elements lay typically 10% from the measured ones, and within 25% four times in five, though small ones can be far off."}, "notes": ["The gradients are for atoms at rest. Vzz is the tensor's principal value of largest size. A coupling is the size of eQVzz/h, for the isotope's tabulated quadrupole moment Q (Stone, IAEA, INDC(NDS)-0833, 2021). A site's number counts its element's sites in the structure's order.", "Spin–orbit coupling is left out, which can move the gradients at and beside Sn. In our tests it moved some heavy elements' by next to nothing, and Bi's in Bi₂Se₃ by over half.", "The remaining notes are on the crystal's structure and ground state.", "The gap in r²SCAN is typically 20 to 30% too narrow, by our tests."], "values": {"sites": {"K": {"Vzz_1e21_V_per_m2": -4.69, "asymmetry": 0.04, "isotope": "39K", "quadrupole_coupling_size_MHz": 6.84, "highest_NQR_line_MHz": 3.42}, "Sc": {"Vzz_1e21_V_per_m2": 3.55, "asymmetry": 0.12, "Vzz_axis": "at 63° to its shortest bond (to O)", "isotope": "45Sc", "quadrupole_coupling_size_MHz": 18.9, "highest_NQR_line_MHz": 4.04}, "Sn": {"Vzz_1e21_V_per_m2": 6.76, "asymmetry": 0.36}, "O1": {"Vzz_1e21_V_per_m2": 5.03, "asymmetry": 0.01, "isotope": "17O", "quadrupole_coupling_size_MHz": 3.11, "highest_NQR_line_MHz": 0.934}, "O2": {"Vzz_1e21_V_per_m2": 4.83, "asymmetry": 0.13, "isotope": "17O", "quadrupole_coupling_size_MHz": 2.99, "highest_NQR_line_MHz": 0.895}}}, "structure": {"cell": {"a": 5.515, "b": 9.52, "c": 6.528, "beta": 106.62}, "sites": [["K", "4g", 0, 0.1685, 0], ["Sc", "4h", 0, 0.3343, 0.5], ["Sn", "2c", 0, 0, 0.5], ["O", "4i", 0.2659, 0, 0.3302], ["O", "8j", 0.2195, 0.166, 0.6705]], "relaxed_in": "r²SCAN", "starting_structure": "a calculated one from the Alexandria database"}, "ground_state": {"method": "r²SCAN", "program": "dft", "energy_above_hull_meV_per_atom": 8, "magnetic_order": "none"}, "run_times": {"this_property": ["r²SCAN single point with electric field gradients (11 atoms, 245 k-points): 25 s on 4 vCPUs (Intel Xeon)."]}}